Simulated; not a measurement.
{"formula": "Ca3Fe2Si3O12", "space_group": "Ia-3d", "property": "the elastic constants, and the bulk, shear and Young's moduli", "method": {"name": "small strains, starting from the crystal as relaxed in LAK", "program": "VASP 6.6.1", "run_in": "LAK", "as_run": ["VASP strained the relaxed crystal, in LAK."], "in_general": "The cell is strained slightly along each independent direction, its atoms are relaxed, and the elastic constants are read from the stresses, in the ground state's own method and magnetic order. The moduli are Hill's means for a dense polycrystal at 0 K. They say how a perfect crystal gives at first, and nothing of when it yields or breaks. Our DFT code, VASP or ABINIT gives the forces and stresses, and our own scripts fit the constants to them. Outside our DFT code they also relax the atoms, and they correct VASP's stress for its cutoff."}, "notes": ["VASP strained the relaxed crystal, in LAK."], "structure": {"cell": {"a": 12.119}, "sites": [["Ca", "24c", 0.125, 0, 0.25], ["Fe", "16a", 0, 0, 0], ["Si", "24d", 0.375, 0, 0.25], ["O", "96h", 0.0398, 0.0487, 0.6561]], "relaxed_in": "LAK", "starting_structure": "a measured one from the Crystallography Open Database"}, "values": {"bulk_modulus_in_GPa": 151, "shear_modulus_in_GPa": 86, "Young's_modulus_in_GPa": 217}, "notes_on_the_results": {"notes": ["Elastic constants in GPa (atoms relaxed under strains of about 1%, averaged over magnetic domains): C₁₁ = 278, C₁₂ = 87.4, C₄₄ = 80.5.", "A polycrystal, by Hill's mean: bulk modulus 151 GPa, shear modulus 86.1 GPa, Young's modulus 217 GPa, Poisson's ratio 0.26."]}, "run_times": {"this_calculation": ["The learned potential PET-OMat, finite-difference Hessian to precondition DFT's relaxation, 5 runs (80 atoms): 18 to 34 s each on 4 vCPUs (AMD EPYC), summing to 2.2 min.", "VASP, LAK relaxation in a fixed cell for the elastic constants, 5 runs (80 atoms, 3×3×3 k-mesh, spin-polarised): from 89 min (3 steps) to 6.1 h (4 steps) on 32 vCPUs, summing to 16 h.", "Together these used 504 vCPU-hours."]}}